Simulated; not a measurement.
{"formula": "Fe2PdBr6Cl2", "space_group": "P-3", "property": "orbital make-up of the electronic states", "method": {"name": "r²SCAN+U+rVV10 (U = 2.5 eV on Fe), with Löwdin's projections of the states", "program": "our DFT code", "known_error": "In our tests on eleven compounds of Cr to Ni, VASP's U, which acts on other orbitals than our DFT code's, gave the d states 1 to 9 points more of the valence edge, in one made the lowest empty state another band's, and moved the d states' centre up by up to 0.4 eV and the anion's p down by up to 0.6 in the five where those were compared, while another choice of orbitals often changes a share by 10 to 60% of itself."}, "notes": ["Our DFT code projects the states on free atoms' orbitals, made orthogonal by Löwdin's method, and our own script averages over energy, so counts and shares are approximate.", "A shell's centre is the mean energy of the middle 80% of its filled states, over all its element's atoms, and its marks are the means around their 10% and 90% points. Its count includes its share of the bonds, so a formally empty shell has one too.", "Energies are from the valence-band top, and states are counted down to −12 eV, or −17 for Br 4p and Cl 3p. A shell may have gaps between its marks, so its centre is a mean and needn't be a level. Weight in a distant band can pull a mark far out, and the centre too.", "The U lowers the filled states of the shell that it acts on and raises the empty ones, so these figures depend on its size.", "The shares of the highest filled and the lowest empty state are means over any states that are degenerate with them. Those within 0.3 eV can differ, since a flatter band nearby can outweigh that state.", "The rest of the states lies in shells that aren't named, such as most elements' outer s, or in no orbital, as between the atoms. Most metals' empty p shells aren't projected on, so their neighbours' counts and shares take in part of that weight.", "These states are calculated without spin–orbit coupling, which would split Br 4p.", "The remaining notes are on the crystal's structure and ground state.", "r²SCAN+U+rVV10 can choose the wrong magnetic order, or give one to a crystal that really has none."], "caution": "The crystal's structure or ground state is in some doubt; see the notes after the results.", "structure": {"cell": {"a": 6.521, "c": 8.987}, "sites": [["Fe", "2d", "1/3", "2/3", 0.2582], ["Pd", "1a", 0, 0, 0], ["Br", "6g", -0.01, 0.3191, 0.1722], ["Cl", "2d", "1/3", "2/3", 0.4965]], "relaxed_in": "r²SCAN+U+rVV10 (U = 2.5 eV on Fe)", "starting_structure": "a calculated one from the Alexandria database"}, "values": {"filled_shells": {"Fe 3d": {"electrons_per_atom": 5.9, "centre_eV": -5.8, "lower_mark_eV": -6.6, "upper_mark_eV": -1.8}, "Pd 4d": {"electrons_per_atom": 8.7, "centre_eV": -2.48, "lower_mark_eV": -4.4, "upper_mark_eV": -0.7}, "Br 4p": {"electrons_per_atom": 5.4, "centre_eV": -2.31, "lower_mark_eV": -4.4, "upper_mark_eV": -0.8}, "Cl 3p": {"electrons_per_atom": 5.5, "centre_eV": -1.96, "lower_mark_eV": -3.7, "upper_mark_eV": -0.9}}, "shares_within_0.3_eV_of_the_valence_band_top_percent": {"Br 4p": 56, "Pd 4d": 27, "Fe 3d": 11, "Cl 3p": 2, "the rest": 3}, "shares_within_0.3_eV_of_the_conduction_band_bottom_percent": {"Pd 4d": 49, "Br 4p": 44, "Cl 3p": 2, "Fe 3d": 1, "the rest": 4}, "shares_of_the_highest_filled_state_percent": {"Br 4p": 61, "Pd 4d": 27, "Fe 3d": 7, "Cl 3p": 2, "the rest": 3}, "shares_of_the_lowest_empty_state_percent": {"Pd 4d": 53, "Br 4p": 41, "Cl 3p": 1, "Fe 3d": 1, "the rest": 6}, "other_spins_edge_below_the_valence_band_top_eV": 0.48, "other_spins_edge_above_the_conduction_band_bottom_eV": 0.4, "top_and_bottom_have_opposite_spins": true}, "ground_state": {"method": "r²SCAN+U+rVV10", "program": "our DFT code", "energy_above_hull_meV_per_atom": 98, "magnetic_order": "ferrimagnetic"}, "notes_on_the_results": {"notes": ["The remaining notes are on the crystal's structure and ground state.", "The crystal has moments on Pd, which has no U, and in our tests on such compounds the gap in r²SCAN+U+rVV10 was typically a third of HSE06's."]}, "run_times": {"this_property": ["Our DFT code, r²SCAN+U+rVV10 single point with density of states (11 atoms, 75 k-points, 700-point k-mesh for the density of states, spin-polarised): 46 s on 16 vCPUs (Intel Xeon)."]}}